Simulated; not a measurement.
{"formula": "Ti2Rh2Au", "space_group": "P4/mbm", "property": "Bader charges", "method": {"name": "r²SCAN, with Bader's analysis of the density", "program": "our DFT code", "known_error": "In our tests on over 100 crystals, our DFT code's and VASP's mean charges of an element differed by 0.01 e in the median, and by about 0.3 e at most, in perchlorates, where our DFT code's match a calculation with all the electrons."}, "notes": ["A Bader charge is not an oxidation state: in a salt it's usually smaller, and in an alloy it also counts how the atoms share the space.", "Our own script averages the atoms' charges, and gives any maximum of the density on a bond between two like atoms of a non-metal or metalloid to those atoms.", "Electrons between the atoms, as in an electride, count as an atom's unless the density has a maximum there.", "The values leave out spin–orbit coupling."], "structure": {"cell": {"a": 7.261, "c": 2.95}, "sites": [["Ti", "4g", 0.1627, 0.6627, 0], ["Rh", "4h", 0.3639, 0.8639, 0.5], ["Au", "2b", 0, 0, 0.5]], "relaxed_in": "r²SCAN", "starting_structure": "a calculated one from the Alexandria database"}, "values": {"mean_charges_e": {"Ti": 1.5, "Rh": -1.17, "Au": -0.67}, "mean_basin_volumes_Å3": {"Ti": 9.6, "Rh": 18.8, "Au": 21.1}}, "ground_state": {"method": "r²SCAN", "program": "our DFT code", "energy_above_hull_meV_per_atom": 57, "magnetic_order": "none"}, "run_times": {"this_property": ["Our DFT code, r²SCAN single point with Bader charges (10 atoms, 550 k-points): 28 s on 4 vCPUs (AMD EPYC)."]}}